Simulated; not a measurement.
{"formula": "Ca6Te5", "space_group": "C2/m", "property": "electronic permittivity and Born charges", "method": {"name": "HSE06 perturbation theory, with the ions held, on the structure from r²SCAN+rVV10", "program": "dft", "known_error": "In our tests of HSE06 on 19 crystals without moments, the electronic permittivity was typically 2% from the measured one, and at worst 35% too low."}, "notes": ["The indices and the reflectance, at normal incidence, hold well below the gap and above the vibrations, and the polarisability is by Clausius and Mossotti's relation. A single permittivity is a mean over directions, and the single index and the reflectance follow from the mean electronic permittivity. The principal indices are listed lowest first, and the birefringence is their spread.", "Tensors have x along a and y in the plane of a and b, and a Born tensor is that of the atom at its site's listed position, with a row for each direction of the field. An element's sites are numbered in the structure's order.", "The structure's stability wasn't tested in HSE06.", "The values leave out spin–orbit coupling."], "caution": "Some of these results are doubtful; see the notes after them.", "structure": {"cell": {"a": 7.691, "b": 13.314, "c": 7.692, "beta": 109.52}, "sites": [["Ca", "4i", 0.2582, 0, 0.7465], ["Ca", "8j", 0.2432, 0.3382, 0.7445], ["Te", "2a", 0, 0, 0], ["Te", "4g", 0, 0.331, 0], ["Te", "4h", 0, 0.1664, 0.5]], "relaxed_in": "r²SCAN+rVV10", "starting_structure": "a calculated one from the Alexandria database"}, "values": {"electronic_permittivity": 7.88, "refractive_index": 2.81, "principal_refractive_indices": [2.792, 2.795, 2.832], "birefringence": 0.039, "reflectance_below_the_gap": 0.225, "electronic_polarisability_Å3_per_formula_unit": 61.7, "electronic_permittivity_tensor": [[7.93, 0, 0.11], [0, 7.81, 0], [0.11, 0, 7.89]], "born_charges_e": [{"site": "Ca1", "mean": 2.11, "tensor": [[2.19, 0, -0.08], [0, 2.0, 0], [-0.08, 0, 2.13]]}, {"site": "Ca2", "mean": 2.16, "tensor": [[2.12, 0, 0.03], [-0.18, 2.22, -0.06], [0.04, -0.08, 2.15]]}, {"site": "Te1", "mean": -2.54, "tensor": [[-2.61, 0, -0.46], [0, -2.15, 0], [-0.45, 0, -2.86]]}, {"site": "Te2", "mean": -2.5, "tensor": [[-2.22, 0, 0.22], [0, -2.44, 0], [0.22, 0, -2.85]]}, {"site": "Te3", "mean": -2.66, "tensor": [[-2.91, 0, 0.02], [0, -2.92, 0], [0.01, 0, -2.16]]}]}, "ground_state": {"method": "r²SCAN+rVV10", "program": "dft", "energy_above_hull_meV_per_atom": 68, "magnetic_order": "none"}, "notes_on_the_results": {"notes": ["The DFT code puts the error of ε∞ from its k-points at 0.1, or 1.3% of its mean, which is within the 5% that we allow.", "Where the gap without exact exchange is narrow or closed, as it is here, HSE06's electronic permittivity can be far off.", "The remaining notes are on the crystal's structure and ground state.", "In r²SCAN+rVV10, a gap as narrow as this crystal's is often half the real one, or less."]}, "run_times": {"this_property": ["HSE06 single point (11 atoms, 3×3×3 k-mesh): 37 s on 16 vCPUs (Intel Xeon).", "HSE06 DFPT permittivity and Born charges with their ground state (11 atoms, 3×3×3 k-mesh, 6×6×6 k-mesh for the field's response in a reduced basis, 2×2×2 k-mesh for the exact exchange in that response): 25 min on 32 vCPUs (Intel Xeon).", "Together these used 14 vCPU-hours."]}}